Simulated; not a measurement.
{"subject": "A step of wet etching: the Si–O bond of Si(OH)₃–OSn(OH)₃, attacked in water by water, with 3 further water molecules", "context": "The cluster is a free molecule that stands for one site of a silicate of Sn, with no lattice to hold it. A metal starts with at most four neighbours here, fewer than it has in many solids, and so may react far more easily than its film. Its levels include its uptake of water, which is taken to be fast, so they aren't like for like with a nonmetal's. It can take up only the case's own few waters, which it shares with any second metal, so it may still have too few. The etchant is met in rinses and every aqueous bath. Clusters and etchants are crossed systematically, so this needn't be a workable etch, and one step's rate isn't a film's etch rate.", "cluster_smiles": "[OH][Sn]([OH])([OH])[O:2][Si:1](O)(O)O", "etchant_smiles": "[OH2:3]", "numbered_atoms": "1 is the centre, 2 leaves it, and 3 or an atom like it attacks. Protons on N, O, S and halogens are free to move, so the names are of the starting forms.", "total_charge": 0, "method": {"search": "A learned potential (OrbMol-v2), with a correction for the solvent that we fitted to DFT, searched at random for the complexes, intermediates and saddles, with protons passing directly or by way of the other molecules. It kept only paths on which the named etchant breaks the named bond, though a water may bind the centre too, and which leave the cluster's other bonds whole. So an attack by another of the molecules, on another bond or on a capping group may be faster. It also left out structures with a further bridge to a metal, which can be much lower. Most of that search ran on a quicker network that we taught to copy the potential, which then refined the lowest. A second search tried more of the waters on each metal, and other ways of sharing them and their protons, at the minima and saddles of the likelier paths, and a third did so again at those that then seemed to decide the barrier. DFT converged those that seemed clearly lower, and ωB97M-V chose among them. B3LYP-D4 binds each of a metal's ligands about 10 kJ/mol more weakly than ωB97M-V. That, and its liking for H₃O⁺, were then allowed for in choosing those forms, the paths and the side wells. All structures are closed shells, so no path by way of radicals, or of the solid's own electrons and holes, was searched.", "structures_and_vibrations": "B3LYP-D4 in PySCF, in a C-PCM continuum of water with SMD's radii (but at least 2 Å for metals), then converged the lowest candidates, followed each saddle downhill to both its ends by relaxations in short steps, and gave the vibrations, by differences of its forces. Its basis is def2-SVP on H to F, and def2-TZVP on heavier atoms without the main groups' f functions, with diffuse functions on N, chalcogens and halogens. Every structure, vibration and energy here is from DFT or beyond. ", "energies": "Final energies are single points by PySCF, in the def2-TZVPD basis with density fitting, in SMD's continuum of water at 25 °C, with SMD18's radii for Br and I and at least 2 Å for each metal. Elements past Kr have def2's scalar-relativistic core potentials, and there is no other relativity, no spin–orbit coupling and no counterpoise correction. The second continuum is C-PCM, with 1.2 times the van der Waals radii (1.32 Å for H, and at least 2.4 Å for metals) and no surface tensions. The values in a vacuum are on the same structures. There most ions with two or more negative charges don't bind their last electrons, which only the basis holds in. CCSD(T) is a composite estimate of its basis limit in a vacuum, with ωB97M-V's solvation energy added: Hartree–Fock in quadruple zeta, MP2's correlation extrapolated from triple and quadruple zeta (both by PySCF), and Psi4's DLPNO-CCSD(T) less its local MP2 in triple zeta, with its normal cut-offs, but for a tight one on pairs and looser ones on triples. The bases are jun-cc-pV(n+d)Z for H, B to F and Al to Cl, cc-pwCVnZ for the d block, and aug-cc-pwCVnZ less its highest diffuse shell for the heavier p block, with core potentials from Cu on. The d block's outer cores and the heavier p block's d shells are correlated, and other cores are frozen. On 14 small reactions of ours, the local approximation was 0.014 eV (0.6% of their mean size) from canonical CCSD(T) on average, and at most 0.04 eV (3%), and bound every complex a little too weakly.", "charges_and_bond_orders": "Charges, Wiberg's bond orders (both in intrinsic atomic orbitals) and frontier levels are ωB97M-V's in SMD. Atoms are numbered by their lines in that point's own structure, and angles are in degrees.", "free_energies": "A free energy adds to each method's energy the zero-point and thermal terms of a rigid rotor and harmonic oscillator, with Grimme's free-rotor entropy for soft modes, at 1 mol/L. Each state is the lowest arrangement that was found for it, with no symmetry number or entropy of conformers, so values are for one bond. Changes of conformer and of hydrogen bonds, the moves of protons away from an intermediate's centre or within the reactants' and products' complexes, and a metal's uptake of water are all taken to be fast.", "barriers_and_rates": "The barrier is the largest rise in free energy along the path, from the separate reactants, their complex, or any intermediate that is reached before that rise's top. B3LYP-D4, with estimated thermal terms, judges which minima off the path are so reached. But where such a minimum seemed deep enough to raise the barrier, and its way in lay within about 30 kJ/mol of that top, ωB97M-V at 25 °C settles it for all methods. Every method's barrier is along the path that is lowest by ωB97M-V, which needn't be its own lowest. Rates are Eyring's, with no tunnelling or recrossing. The continuum is that of pure water at 25 °C at every temperature, which is a rough stand-in for a hot or concentrated bath, and its own entropy is counted in the energy. Bringing molecules together costs a gas's entropy here, so a barrier from the separate reactants probably grows too fast with temperature, by roughly 15 kJ/mol in 100 K, and these rates give no reliable activation energy."}, "known_errors": "These calculations missed their check against measurements, in every method. On 31 measured rates of molecules in water, ωB97M-V's barriers are 13 kJ/mol (17%) off on average, which is over a hundredfold in rate. It orders 49 of 53 clearly different pairs of molecules' rates rightly, but its differences are about as far off as the measured ones are large. Against 19 etch rates of Si, Ge and their compounds, each taken as one site's barrier, it's 27 kJ/mol (30%) off, and orders only 16 of 21 clear pairs rightly, so it doesn't predict selectivities. Its 22 activation energies are 30 kJ/mol (51%) too low on average. No molecule tested an oxidation, fluoride's attack on Si, or any bond of Si or Ge but Si–O, and nothing tested HfO₂, ZrO₂, a low-k film or any III–V compound but AlN. For Si–O bonds, ωB97M-V's barriers are 13 kJ/mol (19%) too high on average for four methylsiloxanes with H₃O⁺ and OH⁻, but 30 (30%) too low against six etch rates of silica. In our own tests, three new searches in place of the one, with an earlier and less thorough way of following them up, moved 102 barriers by 4 kJ/mol (6%) on average, 13 of them by over 10, and by at most 26. Converging and vibrating the structures again in a triple-zeta basis on every atom moved 21 smaller cases' barriers by 1.2 kJ/mol (1.4%) on average, and by at most 4. The forces leave out the grid's response. Adding it, on a finer grid, moved 34 structures' free energies by 0.3 kJ/mol on average (0.4% of a typical barrier), and by at most 3.", "separate_reactants": {"about": "The zero of every level is the cluster alone at 1 mol/L, and the etchant together with its waters at 13.8 mol/L, which is pure water's 55.3 shared among such clusters, each in the continuum. Its metal has taken up no more water there, so the other levels include any that it then binds.", "cluster": {"centre": "Si2", "centre's_charge": 1.94, "centre's_neighbours": [{"atoms": "Si2–O5", "group": "O(Sn), which leaves", "length_ang": 1.633, "bond_order": 0.76, "charge": -1.03, "hydrogen_bonds_accepted": 0}, {"atoms": "Si2–O1", "group": "OH", "length_ang": 1.639, "bond_order": 0.75, "charge": -0.93, "hydrogen_bonds_accepted": 0, "angle_from_the_leaving_atom": 109}, {"atoms": "Si2–O3", "group": "OH", "length_ang": 1.637, "bond_order": 0.74, "charge": -0.92, "hydrogen_bonds_accepted": 0, "angle_from_the_leaving_atom": 111}, {"atoms": "Si2–O4", "group": "OH", "length_ang": 1.636, "bond_order": 0.74, "charge": -0.92, "hydrogen_bonds_accepted": 0, "angle_from_the_leaving_atom": 112}], "highest_filled_eV": -11.236, "lowest_empty_eV": -0.272}, "etchant_with_its_waters": {"molecules": "4 H₂O", "highest_filled_eV": -11.552}}, "mechanism": "associative: the centre takes a new group, and the bond breaks afterwards", "lowest_path_found": [{"point": "the reactants' complex", "molecules": "SiSnH₁₀O₉ + 2 H₂O", "free_energy_at_25_C_kJ_per_mol": {"ωB97M-V": -40.8, "PBE0-D3(BJ)": -33.1, "r²SCAN-D4": -51.3, "LC-ωPBE-D3(BJ)": -36.7, "ωB97M-V in C-PCM": -49.5}, "energy_without_thermal_terms_by_ωB97M-V_kJ_per_mol": -107.2, "centre": "Si6", "centre's_charge": 1.92, "centre's_neighbours": [{"atoms": "Si6–O5", "group": "O(Sn), which leaves", "length_ang": 1.603, "bond_order": 0.83, "charge": -1.06, "hydrogen_bonds_accepted": 0}, {"atoms": "Si6–O7", "group": "OH", "length_ang": 1.661, "bond_order": 0.67, "charge": -0.89, "hydrogen_bonds_accepted": 1, "angle_from_the_leaving_atom": 106}, {"atoms": "Si6–O8", "group": "OH", "length_ang": 1.635, "bond_order": 0.76, "charge": -0.94, "hydrogen_bonds_accepted": 0, "angle_from_the_leaving_atom": 113}, {"atoms": "Si6–O9", "group": "OH", "length_ang": 1.644, "bond_order": 0.73, "charge": -0.92, "hydrogen_bonds_accepted": 0, "angle_from_the_leaving_atom": 114}]}, {"point": "saddle 1", "what": "Between the two ends of its descents, Si6–O10 forms.", "unstable_mode_per_cm": "110i", "that_mode_mostly_changes": ["Si6–O10"], "free_energy_at_25_C_kJ_per_mol": {"ωB97M-V": 16.8, "PBE0-D3(BJ)": 32.0, "r²SCAN-D4": 10.3, "LC-ωPBE-D3(BJ)": 24.3, "ωB97M-V in C-PCM": 12.8}, "energy_without_thermal_terms_by_ωB97M-V_kJ_per_mol": -47.6, "note": "By ωB97M-V, with the thermal terms, it lies under a neighbouring minimum, and so is no barrier from that side.", "centre": "Si6", "centre's_charge": 1.89, "centre's_neighbours": [{"atoms": "Si6–O5", "group": "OH(Sn), which leaves", "length_ang": 1.748, "bond_order": 0.56, "charge": -0.86, "hydrogen_bonds_accepted": 0}, {"atoms": "Si6–O7", "group": "OH", "length_ang": 1.642, "bond_order": 0.75, "charge": -0.94, "hydrogen_bonds_accepted": 0, "angle_from_the_leaving_atom": 100}, {"atoms": "Si6–O8", "group": "OH", "length_ang": 1.638, "bond_order": 0.76, "charge": -0.95, "hydrogen_bonds_accepted": 0, "angle_from_the_leaving_atom": 98}, {"atoms": "Si6–O9", "group": "OH", "length_ang": 1.648, "bond_order": 0.74, "charge": -0.91, "hydrogen_bonds_accepted": 0, "angle_from_the_leaving_atom": 99}, {"atoms": "Si6–O10", "group": "OH₂", "length_ang": 2.228, "bond_order": 0.22, "charge": -0.71, "hydrogen_bonds_accepted": 0, "angle_from_the_leaving_atom": 177}]}, {"point": "intermediate 1", "what": "an adduct", "molecules": "SiSnH₁₂O₁₀ + H₂O", "free_energy_at_25_C_kJ_per_mol": {"ωB97M-V": 16.9, "PBE0-D3(BJ)": 32.1, "r²SCAN-D4": 10.4, "LC-ωPBE-D3(BJ)": 24.0, "ωB97M-V in C-PCM": 13.3}, "energy_without_thermal_terms_by_ωB97M-V_kJ_per_mol": -49.1, "centre": "Si6", "centre's_charge": 1.89, "centre's_neighbours": [{"atoms": "Si6–O5", "group": "OH(Sn), which leaves", "length_ang": 1.761, "bond_order": 0.54, "charge": -0.86, "hydrogen_bonds_accepted": 0}, {"atoms": "Si6–O7", "group": "OH", "length_ang": 1.645, "bond_order": 0.75, "charge": -0.94, "hydrogen_bonds_accepted": 0, "angle_from_the_leaving_atom": 99}, {"atoms": "Si6–O8", "group": "OH", "length_ang": 1.641, "bond_order": 0.75, "charge": -0.95, "hydrogen_bonds_accepted": 0, "angle_from_the_leaving_atom": 97}, {"atoms": "Si6–O9", "group": "OH", "length_ang": 1.652, "bond_order": 0.74, "charge": -0.91, "hydrogen_bonds_accepted": 0, "angle_from_the_leaving_atom": 97}, {"atoms": "Si6–O10", "group": "OH₂", "length_ang": 2.136, "bond_order": 0.26, "charge": -0.69, "hydrogen_bonds_accepted": 0, "angle_from_the_leaving_atom": 177}]}, {"point": "saddle 2", "what": "Between the two ends of its descents, H23 moves from O10 to O4.", "unstable_mode_per_cm": "516i", "that_mode_mostly_changes": ["O4–H23", "O10–H23"], "free_energy_at_25_C_kJ_per_mol": {"ωB97M-V": 17.6, "PBE0-D3(BJ)": 25.4, "r²SCAN-D4": 3.1, "LC-ωPBE-D3(BJ)": 18.3, "ωB97M-V in C-PCM": 14.7}, "energy_without_thermal_terms_by_ωB97M-V_kJ_per_mol": -50.4, "centre": "Si6", "centre's_charge": 1.88, "centre's_neighbours": [{"atoms": "Si6–O5", "group": "OH(Sn), which leaves", "length_ang": 1.722, "bond_order": 0.58, "charge": -0.84, "hydrogen_bonds_accepted": 0}, {"atoms": "Si6–O7", "group": "OH", "length_ang": 1.678, "bond_order": 0.69, "charge": -0.9, "hydrogen_bonds_accepted": 1, "angle_from_the_leaving_atom": 115}, {"atoms": "Si6–O8", "group": "OH", "length_ang": 1.663, "bond_order": 0.74, "charge": -0.91, "hydrogen_bonds_accepted": 0, "angle_from_the_leaving_atom": 124}, {"atoms": "Si6–O9", "group": "OH", "length_ang": 1.733, "bond_order": 0.6, "charge": -0.9, "hydrogen_bonds_accepted": 1, "angle_from_the_leaving_atom": 89}, {"atoms": "Si6–O10", "group": "OH₂", "length_ang": 1.857, "bond_order": 0.45, "charge": -0.77, "hydrogen_bonds_accepted": 0, "angle_from_the_leaving_atom": 84}], "other_changing_bonds": [{"atoms": "O4–H23", "length_ang": 1.247, "bond_order": 0.38}, {"atoms": "O10–H23", "length_ang": 1.17, "bond_order": 0.45}]}, {"point": "intermediate 2", "what": "an adduct", "molecules": "SiSnH₁₂O₁₀ + H₂O", "free_energy_at_25_C_kJ_per_mol": {"ωB97M-V": -0.7, "PBE0-D3(BJ)": 13.3, "r²SCAN-D4": -6.4, "LC-ωPBE-D3(BJ)": 4.3, "ωB97M-V in C-PCM": -4.4}, "energy_without_thermal_terms_by_ωB97M-V_kJ_per_mol": -72.5, "centre": "Si6", "centre's_charge": 1.88, "centre's_neighbours": [{"atoms": "Si6–O5", "group": "OH(Sn), which leaves", "length_ang": 1.871, "bond_order": 0.42, "charge": -0.84, "hydrogen_bonds_accepted": 0}, {"atoms": "Si6–O7", "group": "OH", "length_ang": 1.728, "bond_order": 0.63, "charge": -0.95, "hydrogen_bonds_accepted": 0, "angle_from_the_leaving_atom": 177}, {"atoms": "Si6–O8", "group": "OH", "length_ang": 1.689, "bond_order": 0.65, "charge": -0.87, "hydrogen_bonds_accepted": 1, "angle_from_the_leaving_atom": 86}, {"atoms": "Si6–O9", "group": "OH", "length_ang": 1.694, "bond_order": 0.65, "charge": -0.87, "hydrogen_bonds_accepted": 1, "angle_from_the_leaving_atom": 86}, {"atoms": "Si6–O10", "group": "OH", "length_ang": 1.675, "bond_order": 0.71, "charge": -0.92, "hydrogen_bonds_accepted": 0, "angle_from_the_leaving_atom": 84}]}, {"point": "saddle 3", "what": "Between the two ends of its descents, Si6–O5 breaks.", "unstable_mode_per_cm": "149i", "that_mode_mostly_changes": ["O5–Si6"], "free_energy_at_25_C_kJ_per_mol": {"ωB97M-V": 8.9, "PBE0-D3(BJ)": 22.5, "r²SCAN-D4": 1.1, "LC-ωPBE-D3(BJ)": 16.2, "ωB97M-V in C-PCM": 4.7}, "energy_without_thermal_terms_by_ωB97M-V_kJ_per_mol": -60.0, "centre": "Si6", "centre's_charge": 1.9, "centre's_neighbours": [{"atoms": "Si6–O5", "group": "OH(Sn), which leaves", "length_ang": 2.262, "bond_order": 0.23, "charge": -0.87, "hydrogen_bonds_accepted": 0}, {"atoms": "Si6–O7", "group": "OH", "length_ang": 1.636, "bond_order": 0.77, "charge": -0.94, "hydrogen_bonds_accepted": 0, "angle_from_the_leaving_atom": 84}, {"atoms": "Si6–O8", "group": "OH", "length_ang": 1.656, "bond_order": 0.72, "charge": -0.92, "hydrogen_bonds_accepted": 0, "angle_from_the_leaving_atom": 78}, {"atoms": "Si6–O9", "group": "OH", "length_ang": 1.681, "bond_order": 0.66, "charge": -0.87, "hydrogen_bonds_accepted": 1, "angle_from_the_leaving_atom": 81}, {"atoms": "Si6–O12", "group": "OH", "length_ang": 1.687, "bond_order": 0.67, "charge": -0.94, "hydrogen_bonds_accepted": 0, "angle_from_the_leaving_atom": 175}]}, {"point": "the products' complex", "molecules": "SnH₈O₆ + SiH₄O₄ + H₂O", "free_energy_at_25_C_kJ_per_mol": {"ωB97M-V": -28.4, "PBE0-D3(BJ)": -22.0, "r²SCAN-D4": -40.5, "LC-ωPBE-D3(BJ)": -23.6, "ωB97M-V in C-PCM": -33.6}, "energy_without_thermal_terms_by_ωB97M-V_kJ_per_mol": -90.5, "centre": "Si6", "centre's_charge": 1.95, "centre's_neighbours": [{"atoms": "Si6–O5", "group": "OH(Sn), which leaves", "length_ang": 5.845, "bond_order": 0, "charge": -0.96, "hydrogen_bonds_accepted": 0}, {"atoms": "Si6–O7", "group": "OH", "length_ang": 1.659, "bond_order": 0.68, "charge": -0.89, "hydrogen_bonds_accepted": 1}, {"atoms": "Si6–O8", "group": "OH", "length_ang": 1.629, "bond_order": 0.77, "charge": -0.95, "hydrogen_bonds_accepted": 0}, {"atoms": "Si6–O9", "group": "OH", "length_ang": 1.633, "bond_order": 0.76, "charge": -0.91, "hydrogen_bonds_accepted": 0}, {"atoms": "Si6–O12", "group": "OH", "length_ang": 1.624, "bond_order": 0.78, "charge": -0.95, "hydrogen_bonds_accepted": 0}], "imaginary_modes_counted_as_real_per_cm": ["24i"]}], "barrier": {"at_25_C_kJ_per_mol": {"ωB97M-V": 58.4, "PBE0-D3(BJ)": 65.1, "r²SCAN-D4": 61.6, "LC-ωPBE-D3(BJ)": 61.0, "ωB97M-V in C-PCM": 64.2}, "range_over_the_methods_kJ_per_mol": 6.7, "that_range_as_percent_of_ωB97M-V's_barrier": 11, "by_ωB97M-V_it_runs": "from the reactants' complex to saddle 2", "its_parts_by_ωB97M-V_kJ_per_mol": {"energy_in_a_vacuum": 87.4, "the_continuum": -30.6, "zero_point_energy": -3.8, "thermal_enthalpy": -4.9, "minus_T_times_entropy": 10.4}, "the_same_rise_by_the_structures'_B3LYP-D4_kJ_per_mol": 77.1}, "rates": [{"celsius": 25, "barrier_by_ωB97M-V_kJ_per_mol": 58.4, "log10_of_the_rate_per_second_in_pure_water": {"ωB97M-V": 2.6, "PBE0-D3(BJ)": 1.4, "r²SCAN-D4": 2.0, "LC-ωPBE-D3(BJ)": 2.1, "ωB97M-V in C-PCM": 1.5}}, {"celsius": 80, "barrier_by_ωB97M-V_kJ_per_mol": 60.0, "log10_of_the_rate_per_second_in_pure_water": {"ωB97M-V": 4.0, "PBE0-D3(BJ)": 3.3, "r²SCAN-D4": 3.8, "LC-ωPBE-D3(BJ)": 3.9, "ωB97M-V in C-PCM": 3.1}}, {"celsius": 160, "barrier_by_ωB97M-V_kJ_per_mol": 62.5, "log10_of_the_rate_per_second_in_pure_water": {"ωB97M-V": 5.4, "PBE0-D3(BJ)": 5.1, "r²SCAN-D4": 5.6, "LC-ωPBE-D3(BJ)": 5.6, "ωB97M-V in C-PCM": 4.7}}], "net_reaction": {"about": "That bond's reaction with the neutral reagent, between separate molecules in the continuum with no explicit water, each at 1 mol/L but for water, which is pure. Against eight measured equilibria, ωB97M-V's net reactions are 28 kJ/mol (109%) too favourable for the four in which HF replaces a borate's OH, and 6 (47%) off on average for the rest.", "smiles": "O + O[Si](O)(O)[O][Sn]([OH])([OH])[OH] >> O[Si](O)(O)O + [OH][Sn]([OH])([OH])[OH]", "free_energy_at_25_C_kJ_per_mol": {"ωB97M-V": -6.4, "PBE0-D3(BJ)": -5.8, "r²SCAN-D4": -7.1, "LC-ωPBE-D3(BJ)": -4.6, "CCSD(T)": -5.3, "ωB97M-V in C-PCM": -5.3}, "energy_without_thermal_terms_by_ωB97M-V_kJ_per_mol": 20.4}, "other_saddles_or_held_points": {"about": "These are the structures' own B3LYP-D4 energies, with no thermal terms, above the reactants' complex. None is on the paths above.", "list": [{"between": ["the reactants' complex", "an adduct"], "is_a_saddle": true, "energy_kJ_per_mol": 77.8, "changing_bonds_ang": ["O–H 1.40", "O–H 1.30", "O–H 1.14", "O–H 1.08"]}, {"between": ["the reactants' complex", "intermediate 2"], "is_a_saddle": true, "energy_kJ_per_mol": 85.6, "changing_bonds_ang": ["O–H 1.19", "Si–O 1.85", "O–H 1.22"]}, {"between": ["intermediate 2", "an adduct"], "is_a_saddle": true, "energy_kJ_per_mol": 97.6, "changing_bonds_ang": ["O–H 1.38", "O–H 1.09", "O–H 1.13", "O–H 1.30"]}]}, "starts_in_the_search": 10535, "series": ["Si(OH)₃ bound to a metal through O, in which what changes is the group that leaves", "Si(OH)₃–OSn(OH)₃ with each etchant"], "structures_ang": {"the separate cluster": ["O 0.504 0.751 -1.901", "Si 0.842 1.477 -0.471", "O 2.439 1.799 -0.317", "O 0.208 2.984 -0.417", "O 0.300 0.541 0.753", "Sn -0.671 -1.180 0.846", "O -0.505 -1.707 -1.067", "O -2.489 -0.993 1.578", "O 0.161 -2.402 2.144", "H 0.115 -0.151 -1.858", "H 3.061 1.056 -0.338", "H -0.752 3.082 -0.500", "H -1.252 -2.238 -1.394", "H -3.032 -0.382 1.050", "H 1.071 -2.635 1.892"], "the reactants' complex": ["O -2.297 0.915 0.427", "Sn -0.491 1.266 -0.769", "O 1.421 1.461 -1.956", "O 0.708 1.423 0.879", "O -0.208 -0.756 -0.702", "Si 1.023 -1.782 -0.671", "O 2.314 -0.956 -1.310", "O 1.342 -2.356 0.827", "O 0.825 -3.088 -1.649", "O 0.595 -0.509 2.646", "O -0.781 3.274 -0.726", "O -2.079 -0.807 2.351", "O -1.530 1.121 -2.504", "H -2.675 1.725 0.808", "H 1.943 0.620 -1.841", "H 0.767 2.340 1.188", "H -2.246 -1.707 2.030", "H 1.138 -1.742 1.579", "H 0.269 -3.816 -1.333", "H -1.552 0.197 -2.798", "H 1.065 -0.312 3.470", "H -1.342 3.553 -1.467", "H 0.676 0.302 2.058", "H 1.264 1.557 -2.911", "H -2.225 0.233 1.182", "H -1.111 -0.779 2.564", "H 3.186 -1.373 -1.371"], "saddle 1": ["O -1.105 -0.894 2.322", "Sn -1.599 -0.246 0.451", "O -1.656 1.804 1.482", "O -3.615 -0.384 0.630", "O 0.532 0.220 0.233", "Si 1.538 -0.048 -1.171", "O 1.378 -1.675 -1.323", "O 0.707 0.882 -2.233", "O 2.961 0.523 -0.565", "O 2.909 -0.370 -2.897", "O -1.749 0.935 -1.209", "O 1.406 -0.080 2.706", "O -1.140 -2.036 -0.430", "H -1.809 -0.686 2.956", "H -1.502 2.548 0.874", "H -3.857 -1.047 1.296", "H 0.468 -0.391 2.820", "H -0.241 1.016 -1.952", "H 2.913 0.973 0.291", "H 0.984 0.162 1.127", "H 2.428 -0.718 -3.666", "H -2.469 0.637 -1.788", "H 3.334 0.444 -3.213", "H -1.004 1.905 2.198", "H 1.464 0.755 3.195", "H -1.762 -2.258 -1.140", "H 0.487 -1.972 -0.993"], "intermediate 1": ["O -1.095 -0.882 2.318", "Sn -1.594 -0.247 0.444", "O -1.652 1.813 1.463", "O -3.609 -0.384 0.637", "O 0.529 0.213 0.212", "Si 1.549 -0.050 -1.199", "O 1.369 -1.678 -1.338", "O 0.698 0.887 -2.245", "O 2.952 0.537 -0.552", "O 2.882 -0.350 -2.842", "O -1.760 0.928 -1.219", "O 1.426 -0.100 2.690", "O -1.147 -2.044 -0.429", "H -1.799 -0.677 2.953", "H -1.483 2.553 0.854", "H -3.846 -1.036 1.315", "H 0.483 -0.395 2.807", "H -0.246 1.019 -1.954", "H 2.881 0.965 0.314", "H 0.984 0.148 1.102", "H 2.429 -0.708 -3.623", "H -2.474 0.621 -1.798", "H 3.331 0.455 -3.148", "H -1.014 1.915 2.191", "H 1.499 0.735 3.177", "H -1.774 -2.267 -1.134", "H 0.481 -1.969 -0.994"], "saddle 2": ["O -2.301 1.547 1.516", "Sn -0.479 1.705 0.672", "O 1.225 1.688 -0.394", "O 0.568 1.088 2.398", "O -0.629 -0.585 0.379", "Si 0.623 -1.741 0.129", "O 2.023 -1.116 -0.551", "O 0.569 -3.298 0.711", "O -0.136 -2.185 -1.365", "O 1.249 -1.140 1.771", "O -0.537 3.703 0.917", "O -1.508 1.731 -1.292", "O -0.741 -0.103 -2.977", "H -2.533 0.619 1.673", "H -2.474 1.653 -1.220", "H -0.004 1.058 3.182", "H -1.388 -0.759 -0.203", "H 0.890 -3.416 1.617", "H 0.086 -3.058 -1.717", "H -0.481 -0.912 -2.461", "H 2.203 -1.255 1.905", "H 0.256 4.119 0.546", "H 0.951 -0.072 2.144", "H 1.619 0.798 -0.476", "H 0.062 0.176 -3.442", "H -1.203 1.021 -1.955", "H 2.091 -1.266 -1.506"], "intermediate 2": ["O -3.120 0.331 0.596", "Sn -1.486 0.889 -0.461", "O 0.494 1.131 -1.401", "O -0.350 1.133 1.414", "O -0.821 -1.126 -0.260", "Si 0.723 -2.079 0.198", "O 2.183 -2.931 0.554", "O 1.464 -1.269 -1.085", "O 0.640 -1.263 1.681", "O -0.240 -3.430 -0.038", "O -1.646 2.905 -0.355", "O 1.706 2.687 0.502", "O -2.145 0.573 -2.350", "H -3.716 1.087 0.718", "H 1.056 1.751 -0.873", "H 0.055 0.243 1.657", "H -1.533 -1.740 -0.497", "H 2.412 -1.452 -1.168", "H 1.414 -1.399 2.247", "H -3.095 0.378 -2.342", "H 0.234 -4.272 0.027", "H -1.982 3.253 -1.196", "H 0.413 1.751 1.283", "H 0.968 0.243 -1.383", "H 1.613 3.653 0.475", "H 2.621 2.521 0.778", "H 2.137 -3.569 1.280"], "saddle 3": ["O 0.498 -1.485 -0.739", "Sn -0.016 -0.994 1.199", "O -0.397 -0.266 3.048", "O -0.248 -2.910 1.804", "O 0.127 0.932 0.490", "Si -0.749 1.940 -1.337", "O 0.031 0.748 -2.142", "O 0.069 3.181 -0.607", "O -2.172 1.463 -0.579", "O 2.160 -1.011 1.666", "O 3.189 -1.572 -0.689", "O -1.358 2.830 -2.634", "O -2.145 -0.893 0.554", "H 0.040 -2.277 -1.060", "H -0.458 -0.986 3.694", "H -0.130 -3.526 1.064", "H 0.249 -0.088 -1.653", "H -0.012 4.022 -1.083", "H -2.975 1.745 -1.044", "H 2.717 -1.166 0.841", "H 2.481 -0.189 2.075", "H 2.228 -1.579 -0.940", "H 3.577 -0.826 -1.172", "H -1.702 2.315 -3.377", "H -2.794 -0.990 1.271", "H 0.084 1.573 1.214", "H -2.294 0.012 0.136"], "the products' complex": ["O -0.625 1.412 -1.251", "Sn -1.386 0.274 0.264", "O -2.053 -1.003 1.726", "O 0.458 0.571 1.432", "O -2.290 1.918 1.027", "Si 2.600 0.015 -1.546", "O 2.788 0.564 0.009", "O 1.710 1.067 -2.414", "O 4.094 -0.109 -2.193", "O -3.292 -0.080 -0.920", "O 0.117 -1.291 3.300", "O 1.903 -1.445 -1.413", "O -0.634 -1.336 -0.743", "H -0.788 2.353 -1.084", "H -2.805 -0.628 2.210", "H 0.531 -0.106 2.166", "H 3.205 1.431 0.138", "H 0.796 1.239 -2.029", "H 4.185 -0.290 -3.141", "H -3.820 0.724 -1.075", "H -3.153 -0.483 -1.795", "H 0.562 -2.136 3.132", "H -0.759 -1.355 2.834", "H 1.320 0.572 0.939", "H -0.895 -2.159 -0.301", "H -2.697 1.730 1.887", "H 0.929 -1.450 -1.157"]}, "run_times": ["search by a learned potential (OrbMol-v2) plus a model of solvation (27 atoms): 702 s on 32 vCPUs (Intel Xeon).", "convergence of saddles, with the descents to their ends, by B3LYP-D4 in C-PCM water, in PySCF, 7 runs (27 atoms): 376 to 938 s each on 16 vCPUs (AMD EPYC, Intel Xeon).", "relaxation of the lowest candidates by B3LYP-D4 in C-PCM water, in PySCF, 4 runs (27 atoms): 344 to 557 s each on 16 vCPUs (AMD EPYC).", "search by a learned potential (OrbMol-v2) plus a model of solvation, 5 runs (12 to 27 atoms): 147 to 1,833 s each on 16 vCPUs (AMD EPYC).", "vibrations by B3LYP-D4 in C-PCM water, in PySCF, 8 runs (27 atoms): 478 to 972 s each on 32 vCPUs (AMD EPYC, Intel Xeon).", "def2-TZVPD single points in PySCF, in four functionals in SMD water, and in ωB97M-V also in C-PCM and a vacuum, 11 runs (27 atoms): 529 to 820 s each on 8 vCPUs (AMD EPYC, Intel Xeon).", "relaxation of the lowest candidates by B3LYP-D4 in C-PCM water, in PySCF (15 atoms): 231 s on 8 vCPUs (AMD EPYC).", "vibrations by B3LYP-D4 in C-PCM water, in PySCF (15 atoms): 227 s on 16 vCPUs (AMD EPYC).", "relaxation of the lowest candidates by B3LYP-D4 in C-PCM water, in PySCF, 4 runs (3 to 12 atoms): 17 to 133 s each on 4 vCPUs (AMD EPYC).", "vibrations by B3LYP-D4 in C-PCM water, in PySCF, 4 runs (3 to 12 atoms): 7 to 235 s each on 4 vCPUs (AMD EPYC, Intel Xeon).", "search by a learned potential (OrbMol-v2) plus a model of solvation, 3 runs (3 to 9 atoms): 10 to 208 s each on 4 vCPUs (AMD EPYC).", "def2-TZVPD single points in PySCF, in four functionals in SMD water, and in ωB97M-V also in C-PCM and a vacuum, 5 runs (3 to 15 atoms): 18 to 347 s each on 4 vCPUs (AMD EPYC, Intel Xeon)."]}